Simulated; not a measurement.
{"formula": "Ba8P5At", "space_group": "I-4", "property": "spin–orbit splittings at the band edges", "method": {"name": "r²SCAN with spin–orbit coupling", "program": "dft", "known_error": "In our tests on 11 semiconductors with no atom heavier than tellurium, r²SCAN's split-off energies were typically 5% under the measured ones (in Carrier and Wei, arXiv:cond-mat/0403409), while its gaps are usually too narrow, and its spin splittings have had only one test against measurement (Sakano et al., arXiv:1205.3005)."}, "notes": ["The bands, and so the gap, were made self-consistent with spin–orbit coupling, with no atom moved.", "The remaining notes are on the crystal's structure and ground state.", "Nearly all the compounds of At from which the hull is built are copies of like elements' compounds, so a missing competing phase is likelier than usual.", "Spin–orbit coupling, left out unless a result names it, is strong in At. In our r²SCAN tests it raised four astatides' formation energies by 0.2 eV per At atom, lowered KAtF₄'s by as much, and narrowed the astatides' gaps by up to 0.9 eV.", "The gap in r²SCAN+rVV10 is typically 20 to 30% too narrow, by our tests."], "values": {"r²SCAN_gap_without_the_coupling_eV": 1.42, "r²SCAN_gap_with_the_coupling_eV": 1.38, "valence_top_at": "Γ", "conduction_bottom_at": "Γ", "valence_spin_splitting_meV": 1, "valence_spin_splitting_coefficient_α_eV_Å": 0.07, "conduction_spin_splitting_meV": 0, "conduction_spin_splitting_coefficient_α_eV_Å": "under 0.05"}, "structure": {"cell": {"a": 9.927, "c": 9.82}, "sites": [["Ba", "8g", 0.0635, 0.3056, 0.9314], ["Ba", "8g", 0.0836, 0.1598, 0.3129], ["P", "2a", 0, 0, 0], ["P", "8g", 0.1346, 0.2437, 0.6238], ["At", "2c", 0, 0.5, 0.25]], "relaxed_in": "r²SCAN+rVV10", "starting_structure": "a guess, made by putting other elements into another crystal's structure, with its cell estimated from like compounds, by learned potentials and a fit to DFT's volumes"}, "ground_state": {"method": "r²SCAN+rVV10", "program": "dft", "energy_above_hull_meV_per_atom": 0, "magnetic_order": "none"}, "notes_on_the_results": {"notes": ["Without the coupling, the valence edge at Γ has three levels within 81 meV. With it, the second pair of levels there lies 53 meV lower than the first, and the third 196 meV lower. The closest fit to one threefold level has a split-off energy of 159 meV. That doesn't count as a value, since without the coupling another level lies 335 meV lower, and the coupling here may be strong enough to mingle the two.", "Without the coupling, the conduction edge isn't a threefold level that lies clear of the other bands, so it gets no split-off energy.", "Spins at the valence edge: the band's two branches lie within 1 meV of each other. Near Γ they part by 2αk, with a linear coefficient α of 0.07 eV Å across [0 0 1] and next to nothing along it. The spins turn the opposite way to k as k goes round the point, in Dresselhaus's pattern. Their component along any one axis makes up at most 50% of their squared length, with each direction of k weighted by its splitting squared. Rashba's pattern makes up 0% of the spins' squared length, with the same weights.", "Spins at the conduction edge: the band's two branches lie within 1 meV of each other. Near Γ they have no splitting that is linear in k, or one with a coefficient under 0.05 eV Å."]}, "run_times": {"this_property": ["r²SCAN single point, 2 runs (14 atoms): 13 s (3×3×3 k-mesh) and 30 s (96 k-points) on 4 vCPUs (Intel Xeon).", "r²SCAN single point with band energies (14 atoms, 3×3×3 k-mesh, bands at 34 k-points): 33 s on 16 vCPUs (Intel Xeon).", "r²SCAN single point with band energies (14 atoms, 3×3×3 k-mesh, bands at 3 k-points): 17 s on 4 vCPUs (Intel Xeon).", "r²SCAN+SOC single point with band energies (14 atoms, 3×3×3 k-mesh, with a search for the band edges over many further k-points): 8.5 min on 16 vCPUs (Intel Xeon).", "Together these used 2.5 vCPU-hours."]}}